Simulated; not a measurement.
{"formula": "SrHfS3", "space_group": "R3c", "property": "spin–orbit splittings at the band edges", "method": {"name": "r²SCAN with spin–orbit coupling", "program": "dft", "known_error": "In our tests on 11 semiconductors with no atom heavier than tellurium, r²SCAN's split-off energies were typically 5% under the measured ones (in Carrier and Wei, arXiv:cond-mat/0403409), while its gaps are usually too narrow, and its spin splittings have had only one test against measurement (Sakano et al., arXiv:1205.3005)."}, "notes": ["The bands, and so the gap, were made self-consistent with spin–orbit coupling, with no atom moved.", "Coordinates of k are in the reciprocal axes of the conventional cell.", "The remaining notes are on the crystal's structure and ground state.", "The gap in r²SCAN is typically 20 to 30% too narrow, by our tests.", "With spin–orbit coupling a gap in r²SCAN is usually too narrow, so it needn't be nearer the real one than the gap without."], "caution": "Some of these results are doubtful; see the notes after them.", "values": {"r²SCAN_gap_without_the_coupling_eV": 1.8, "r²SCAN_gap_with_the_coupling_eV": 1.7, "valence_top_at": "Γ", "conduction_bottom_at": "near k = (0.03, 0.01, 0.01)", "valence_spin_splitting_meV": 0, "valence_spin_splitting_coefficient_α_eV_Å": 0.13, "conduction_split_off_energy_eV": 0.21, "conduction_spin_splitting_meV": 24, "conduction_spin_splitting_coefficient_α_eV_Å": 0.4}, "structure": {"cell": {"a": 6.983, "c": 16.943}, "sites": [["Sr", "6a", 0, 0, 0], ["Hf", "6a", 0, 0, 0.2325], ["S", "18b", 0.0887, 0.3384, 0.3103]], "relaxed_in": "r²SCAN", "starting_structure": "a calculated one from the Alexandria database"}, "ground_state": {"method": "r²SCAN", "program": "dft", "energy_above_hull_meV_per_atom": 51, "magnetic_order": "none"}, "notes_on_the_results": {"notes": ["Without the coupling, the valence edge at Γ has three levels within 327 meV. With it, the second pair of levels there lies 283 meV lower than the first, and the third 426 meV lower. The closest fit to one threefold level has a split-off energy of 186 meV. That doesn't count as a value, since levels so far apart may be unrelated, and fit by chance.", "Without the coupling, the conduction edge at Γ has three levels within 14 meV. With it, the second pair of levels there lies 18 meV higher than the first, and the third 219 meV higher. That fits one threefold level which the crystal field has split, with a split-off energy of 210 meV, though the levels' orbitals weren't examined.", "Spins at the valence edge: the band's two branches lie within 1 meV of each other. Near Γ they part by 2αk, with a linear coefficient α of 0.13 eV Å across [0 0 1] and next to nothing along it. The spins circle round the point at right angles to k, in Rashba's pattern. Their component along any one axis makes up at most 50% of their squared length, with each direction of k weighted by its splitting squared. Rashba's pattern makes up 100% of the spins' squared length, with the same weights.", "Spins at the conduction edge: the band's two branches lie 24 meV apart. The edge lies 0.039 Å⁻¹ from Γ, where time reversal makes them meet, and 5.8 meV lower than the band there. Near Γ they part by 2αk, with a linear coefficient α of 0.40 eV Å across [0 0 1] and next to nothing along it. The spins circle round the point at right angles to k, in Rashba's pattern. Their component along any one axis makes up at most 50% of their squared length, with each direction of k weighted by its splitting squared. Rashba's pattern makes up 100% of the spins' squared length, with the same weights.", "The remaining notes are on the crystal's structure and ground state.", "The crystal lies 51 meV per atom above another structure of this formula, one from OQMD in space group Pnma."]}, "run_times": {"this_property": ["r²SCAN+SOC single point with band energies (10 atoms, 50 k-points, with a search for the band edges over many further k-points): 38 s on 16 vCPUs (AMD EPYC)."]}}